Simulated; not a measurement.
{"formula": "In3AlP4", "space_group": "P-43m", "property": "vacancy", "of": {"defect": "P vacancy", "charge": 0}, "method": {"name": "r²SCAN supercell, relaxed in a fixed cell", "program": "dft", "known_error": "In 25 pure metals the vacancy's energy was 0.3 eV from the measured one on average and up to 1.1 eV off, and five vacancies other than O's in compounds with a gap were 0.2 to 1.1 eV too low; no alloy or metallic compound was checked, and of magnetic compounds only two oxides, whose O vacancies were 0.3 and 0.9 eV too high."}, "notes": ["It is in a supercell of 64 atoms that repeats every 11.6 Å.", "In the compound the chemical potential of P is at most its element's, and wherever it is lower, the vacancy costs less by as much.", "Only the neutral defect was calculated, though in a crystal with a gap a charged one may cost less.", "The remaining notes are on the crystal's structure and ground state.", "The gap in r²SCAN is typically 20 to 30% too narrow, by our tests."], "structure": {"cell": {"a": 5.793}, "sites": [["In", "3c", 0, 0.5, 0.5], ["Al", "1a", 0, 0, 0], ["P", "4e", 0.2386, 0.2386, 0.2386]], "relaxed_in": "r²SCAN", "starting_structure": "a calculated one from the Alexandria database"}, "values": {"formation_energy_with_its_atom_put_in_its_element_eV": 3.34, "the_same_with_no_atom_moved_eV": 3.85, "element_as": "black P (space group Cmce; measured enthalpies usually start from red P or else from white P, which lies higher)", "change_of_net_moment_muB": 1.0}, "ground_state": {"method": "r²SCAN", "program": "dft", "energy_above_hull_meV_per_atom": 9, "magnetic_order": "none"}, "notes_on_the_results": {"notes": ["Relaxing moves the nearest atoms: 1 Al by 0.47 Å outwards; 3 In by 0.37 Å inwards on average. The distances that shorten by 0.4 Å or more, to under 3.6 Å, are 3 In–In from 4.10 to 3.41 Å.", "The crystal's gap in r²SCAN is 1.69 eV, and the vacancy leaves 1.0 electrons in it, about 1.2 eV above the valence band, and 1.0 empty states in it, about 1.4 eV above the valence band. Further empty levels lie down to about 0.2 eV under the conduction band.", "The final run's finer k-points raised the vacancy's energy by 0.09 eV, which is included. A learned potential (PET-OMat) gave DFT its first guess, and found no other low minimum by pushing the atoms around this vacancy. From the undistorted crystal, DFT reached the same energy."]}, "run_times": {"this_property": ["The learned potential PET-OMat, relaxations of a supercell with a vacancy (63 atoms, 1 defect position): 33 s on 16 vCPUs (AMD EPYC).", "r²SCAN relaxation in a fixed cell, 5 runs (4 k-points): from 14 s (64 atoms, 4 steps) to 23 s (63 atoms, spin-polarised, 2 steps) on 16 vCPUs (AMD EPYC), summing to 93 s.", "r²SCAN single point, 6 runs (63 atoms, spin-polarised): from 17 s (4 k-points) to 2.4 min (3×3×3 k-mesh) on 16 vCPUs, summing to 4.0 min.", "r²SCAN single point, 2 runs (8 atoms): 5 s (32 k-points) and 6 s (6×6×6 k-mesh) on 4 vCPUs (AMD EPYC).", "Together these used 98 vCPU-minutes.", "Its runs, timed or not, include those on the perfect crystal, but not any shared ones behind its element's energy."]}}